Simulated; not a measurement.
{"property": "binding of a point defect to a dislocation", "host": "GaAs", "host_structure": "zinc-blende", "dislocation": "perfect 60° dislocation", "burgers_vector": "1/2⟨110⟩, 4.01 Å long", "line": "⟨110⟩", "glide_plane": "{111}", "core": "As core", "form": "glide set, with a 5/7 ring and a single period (rings as seen along the line)", "defect": "interstitial F", "series": ["Interstitials at the perfect 60° dislocation (As core) in GaAs, by defect", "Interstitial F at the dislocations of GaAs, by dislocation"], "definition": "The defect's energy in the perfect crystal less that at its best place found at the core, each over the same cell without it, so that a positive value means attraction. The defect is defined by the atoms added and removed, and may take any shape. The main value has the Fermi level at the middle of each method's own gap, and on each side the charge that HSE06 makes stable there, among those found. The cores' own bands keep their filling.", "cell": "A periodic cell of 576 atoms, 16.0 Å long along the line, has two straight dislocations of opposite sign. Each lies 20 Å from the nearest other, and the cell was strained to cancel its mean stress, except along the line. They were begun undissociated, and the cell is too small for widely split partials. The two cores are chemically unlike, and can carry opposite charges, which shifts each one's electrostatic potential. One dislocation takes the defect.", "method": "Plane-wave PAW DFT in our DFT code, at 0 K, with no vibrations or spin–orbit coupling. Every run has a cutoff of 330 eV (the middle of its fade, and below the program's default for many elements), with our DFT code's larger frozen core for As, and Gaussian smearing of 0.01 eV. r²SCAN relaxed the structures, at its own lattice. The values in HSE06 and a dielectric-dependent r²SCAN hybrid (8.6% exact exchange, which is 1/ε∞ in r²SCAN) are single points on those. Each supercell's energy follows our DFT code's search for lower electronic states, magnetic ones included. The reference is a perfect supercell of 576 atoms with the same length along the line. Forces are under 0.02 eV/Å, at the k-point (¼, ¼, ¼). Charged cells have Kumagai and Oba's correction, with r²SCAN's static permittivity (a mean of 13.7), and the two cells are aligned by the potential at the atoms farthest from the cores. A charge counts only where our own test finds its carriers bound to the defect, and not spread through the cell or along a core. A carrier that only a hybrid's own relaxation would trap is missed.", "search": "At the core the learned potential PET-MAD made 96 relaxations, from unlike hollows and other places and from random leaps. At each charge of the main search another learned potential relaxed 76 starts. DFT relaxed 15 structures: the lowest of those, and at other charges its own lowest and some with a bond opened. The perfect crystal was searched likewise, with 8 in DFT.", "known_errors": "This kind of calculation missed its small check against measurements. In Si, r²SCAN binds neutral O 44% and neutral B 90% more strongly than measured, and neutral Au 53% more weakly, though measurements average over sites. A weaker check of sites, mostly against images of nitride alloys, passed with 9 of 10: in eight cases in GaN, AlN and diamond (four from one experiment) r²SCAN puts the solute on the observed side of the core, as its size alone would, and in GaN it picks the dislocation that gathers more Al, but not the one that gathers more Mg. Binding energies in other hosts, and the charge levels, are unchecked. In 15 repeats, a cell with 1.8 times the atoms changed r²SCAN's binding by 0.025 eV (3%) on average, and by up to 0.08 eV (20%) for a charged dopant in GaAs. In 5, a longer line changed it by 0.016 eV (1%) on average. In 29 random cases, two searches from different seeds, one twice as wide and neither with exchanges of atoms, gave main values within 0.05 eV in 25. For a vacancy and an interstitial in SiC they differed by 0.6 and 0.7 eV (19 and 66%). In 6 cases the energy at some charge differed by over 0.1 eV, so the other charges and the levels are less sure. On 67 bindings in 14 semiconductors, r²SCAN in VASP differed by 0.024 eV (2%) on average, and at most by 0.18 eV (43%), for Cu in InP. That leaves out five in which VASP ended in another spin state, and those in which it gave no value. In 58 tests of r²SCAN, PBEsol and RPBE on small cells, these settings gave forces within 0.5% of those at 600 eV with the default cores.", "doubts": ["A charged defect's binding here includes the electrostatic potential of a charged line, which depends on the distance to the other core, and in a real crystal on its screening."], "charge": {"at_the_core": 1, "in_the_perfect_crystal": -1}, "binding_energy_eV": {"r²SCAN": 0.75, "HSE06": 0.83, "dielectric-dependent r²SCAN hybrid": 0.76}, "agreement": "All find attraction. They span 0.08 eV, or 10% of their mean size.", "by_charge": {"+3": {"r²SCAN at the core": "leaves holes in a band", "r²SCAN in the perfect crystal": "not calculated"}, "+1": {"r²SCAN at the core": "2 Ga at 1.93–2.26 Å, 0.0 μB", "r²SCAN in the perfect crystal": "1 As + 1 Ga at 1.87–1.95 Å, 0.0 μB, and metastable, as freeing carriers to a band gains 0.08 eV"}, "0": {"r²SCAN at the core": "1 Ga at 1.89 Å, 1.0 μB", "r²SCAN in the perfect crystal": "leaves holes in a band"}, "−1": {"r²SCAN at the core": "2 Ga at 2.03–2.20 Å, 0.0 μB", "r²SCAN in the perfect crystal": "4 Ga at 2.30–2.33 Å, 0.0 μB", "binding_eV": {"r²SCAN": 0.51, "HSE06": 0.49}}}, "charge_levels": {"about": "Transitions between the charges that count, in eV above the perfect crystal's valence edge, so with no shallow, hydrogen-like ones. HSE06 has only the charges that r²SCAN makes stable in or near its gap, at the core or in the crystal. The core's are given only within the window in which the clean core stays neutral, as judged by the clean array's bands and by opening or forming a bond to trap two carriers, with like trials of one. Here it's narrowed by a deeper trap, which separate runs found by relaxing a guest's charged form without the guest.", "r²SCAN": {"crystal's_gap": 0.96, "in_the_perfect_crystal": "none found", "window": [0.16, 0.72], "at_the_core": {"+1/−1": 0.59}, "binding_eV_with_the_Fermi_level_at_the_window's_ends": [1.38, 0.51]}, "HSE06": {"crystal's_gap": 1.36, "in_the_perfect_crystal": {"+1/−1": 0.23}, "window": [0.39, 1.08], "at_the_core": {"+1/−1": 0.85}, "binding_eV_with_the_Fermi_level_at_the_window's_ends": [1.42, 0.49]}}, "by_place": {"about": "r²SCAN's binding at each unlike place that it relaxed, with the charge −1 there and in the perfect crystal. It leaves out 3 where the defect didn't hold that charge or the other dislocation changed, which may be lower.", "columns": ["x from the core's middle (Å)", "y", "the clean site's volume (% over the crystal's)", "nearest atoms", "binding (eV)"], "rows": [[-0.3, 4.4, 8.2, "2 Ga at 2.03–2.20 Å", 0.51], [3.2, 4.7, 6.7, "2 Ga at 1.99–2.30 Å", 0.37], [0.8, 1.1, 5.9, "1 Ga at 1.88 Å", 0.15]]}, "structures_in_r²SCAN": {"about": "Of the main states. Atoms are given in Å from the guest, with z along the line, and at the core y normal to {111}. The crystal's nearest neighbours are 2.45 Å apart. An interstitial's clean site is the six nearest atoms of the clean cell. A Löwdin charge depends on its basis, and suits only a comparison of the two places.", "clean_core": {"period_ang": 4.01, "in_8.02_ang_of_line": {"rings_of_3_4_5_or_7_atoms": {"5": 2, "7": 6}, "atoms_without_their_four_usual_neighbours": {"As bonded to 1 As and 2 Ga": 2, "As bonded to 1 As and 3 Ga": 2}}, "shortest_and_longest_bonds_ang": {"Ga–As": [2.38, 2.63], "As–As": [2.46, 2.46]}, "least_and_greatest_bond_angle_deg": [83, 137]}, "at_the_core": {"ang_from_the_core's_middle": 1.3, "side": "away from the extra half-plane (stretched)", "clean_site's_Voronoi_volume_percent_over_the_crystal's": 4.4, "electron's_potential_energy_at_the_clean_site_over_the_far_atoms'_eV": 0.1, "nearest_atoms": "2 Ga at 1.93–2.26 Å", "host_atoms_that_moved_over_0.3_bonds": 2, "Lowdin_charge_e": -0.5, "moment_added_to_the_cell_muB": 0.0, "charge_correction_eV": 0.05, "atoms": ["F 0.00 0.00 0.00", "Ga 1.08 -0.08 1.60", "Ga 1.53 -0.08 -1.67", "As -0.41 -1.39 -2.52", "As 2.86 -1.03 0.30", "Ga -0.24 3.09 0.00", "As 1.08 2.33 -1.94", "As 1.04 2.35 2.01", "Ga -3.30 -0.10 -0.11", "As -2.48 -1.24 1.88", "As -0.36 -1.13 3.16", "As -2.74 2.31 -0.14", "As -2.78 -1.22 -2.23", "Ga 0.04 -3.61 -1.19"]}, "in_the_perfect_crystal": {"nearest_atoms": "4 Ga at 2.30–2.33 Å", "host_atoms_that_moved_over_0.3_bonds": 0, "Lowdin_charge_e": -0.52, "moment_added_to_the_cell_muB": 0.0, "charge_correction_eV": 0.06, "atoms": ["F 0.00 0.00 0.00", "Ga -2.17 -0.77 0.00", "Ga 0.01 2.32 0.00", "Ga 1.10 -0.78 -1.90", "Ga 1.10 -0.78 1.90", "As -2.37 1.68 0.00", "As -1.18 -1.68 -2.06", "As -1.18 -1.68 2.06", "As 1.20 1.68 -2.05", "As 1.20 1.68 2.06", "As 2.38 -1.68 0.00"]}}, "run_times": ["r²SCAN relaxation of the host alone in the dipole's cell, with a search for lower electronic states, in our DFT code (576 atoms): 45 s on one H200.", "a search of a defect's sites and shapes, with the learned potential PET-MAD, 2 runs (576 atoms): 275 to 529 s each on 16 vCPUs (AMD EPYC).", "r²SCAN relaxation of the defect in the dipole's cell, with a search for lower electronic states, in our DFT code, 15 runs (577 atoms): 52 to 139 s each on one H100.", "relaxations with a learned potential, and not DFT, 10 runs (577 atoms): 7 to 24 s each on one shared H100.", "r²SCAN relaxation of the host after the guest has left, in the dipole's cell, with a search for lower electronic states, in our DFT code, 2 runs (576 atoms): 56 to 64 s each on one H100.", "HSE06 single point of the defect in the dipole's cell, with a search for lower electronic states, in our DFT code, 2 runs (577 atoms): 112 s each on one H100.", "HSE06 single point of the host alone in the dipole's cell, with a search for lower electronic states, in our DFT code (576 atoms): 92 s on one H200.", "r²SCAN relaxation of carriers that the clean core traps, in the dipole's cell, with a search for lower electronic states, in our DFT code (576 atoms): 54 s on one H200.", "r²SCAN relaxation of carriers that the clean core traps, in the dipole's cell, with a search for lower electronic states, in our DFT code, 7 runs (576 atoms): 51 to 119 s each on one H100.", "dielectric-dependent r²SCAN hybrid single point of the defect in the dipole's cell, with a search for lower electronic states, in our DFT code (577 atoms): 135 s on one H100.", "dielectric-dependent r²SCAN hybrid single point of the host alone in the dipole's cell, with a search for lower electronic states, in our DFT code (576 atoms): 111 s on one H200.", "r²SCAN relaxation of the host alone in the perfect supercell, with a search for lower electronic states, in our DFT code (576 atoms): 41 s on one H100.", "r²SCAN relaxation of the defect in the perfect supercell, with a search for lower electronic states, in our DFT code, 8 runs (577 atoms): 47 to 129 s each on one H100.", "HSE06 single point of the defect in the perfect supercell, with a search for lower electronic states, in our DFT code, 2 runs (577 atoms): 102 to 110 s each on one H100.", "HSE06 single point of the host alone in the perfect supercell, with a search for lower electronic states, in our DFT code (576 atoms): 87 s on one H200.", "dielectric-dependent r²SCAN hybrid single point of the defect in the perfect supercell, with a search for lower electronic states, in our DFT code (577 atoms): 133 s on one H100.", "dielectric-dependent r²SCAN hybrid single point of the host alone in the perfect supercell, with a search for lower electronic states, in our DFT code (576 atoms): 114 s on one H200."]}